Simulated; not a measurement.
{"what": "The least recoil energy that knocks WH off a surface, as in sputtering and in the ion step of plasma atomic layer etching", "surface": "bare W(110), then modified (added H: 4 in the cell, or 4.7 per nm²)", "kick": "It's given to the group WH, led by its W, with ligands that it shared with its neighbours, along the outward normal.", "series": "Other records change the material, its ending, the modifier, its coverage, the kicked atoms or the angle.", "method": "Born–Oppenheimer molecular dynamics in plane-wave PAW DFT, with r²SCAN in VASP, a cutoff of 400 eV and no dipole correction. It has a shifted 2×2 mesh, Gaussian smearing of 0.2 eV, whose free energy it follows, and the PAW files H and W.", "search": "The kicked atoms are given one common velocity, and the rest start still, at 0 K. Velocity Verlet moves them on VASP's forces, with no thermostat and a time step that keeps each move under about 0.1 Å. As bonds stretch, the electrons are solved again from spin-polarised starts, and a lower state is taken. A trial near the threshold then goes back to about where that state became the lower. The energy that it still gains is added to the outward motion of the kicked atoms and their ligands. A trial ends once the leading atom has turned back, or has come clear, with whatever it carries, by 2.5 Å more than the covalent radii's sum and at least 4 Å, or by 0.8 Å less once it's over the whole slab and pulled by under 0.2 eV/Å. One that does neither in 1.6 ps or 700 steps, or that nears the slab's next image, counts as not leaving. One that is clear counts as leaving if it has energy to spare. That is its kinetic energy along the normal, less the binding that remains and the numerical drift of the total energy, of which a hot molecule, or one with atoms that weren't kicked, is charged only its rise's share. The binding comes from the slab and the fragment calculated apart, each neutral and as it stands. Kicks are tried until one that takes it off and one that doesn't lie within 6%. That assumes that a stronger kick never does less, which can fail where the atom runs into others or can take them with it. Where that seemed likely, a weaker kick was tried too.", "limits": "This is one site and one direction, and counts only the first flight. What leaves is taken to be neutral, and the electrons stay in their lowest state that was found. Their total spin is free to change, which a real flight may be too quick for, and would then cost more. There are no vibrations, which would spread the threshold, and no spin–orbit coupling, which would lower it for a heavy open-shell atom. It isn't the ion energy at which sputtering begins, since an ion passes on only part of its energy, and that has to be turned outwards.", "check_against_measurements": "Three thresholds in r²SCAN were checked against electron-beam damage. A threshold's largest part is the energy to free an atom, which was checked by 24 elements' cohesive energies, without zero-point or spin–orbit terms. In r²SCAN those are a mean of 0.36 eV (6%) off, and the differences between elements 0.51 eV (25%), of which 94% have the right sign. The three thresholds meet the marks that were set beforehand, but those differences miss theirs, of 20%, so a comparison between elemental solids is rough. W's own cohesive energy is 8.06 eV, 9.4% under the measured one (Kittel, 2005). Its bonds to other elements weren't checked.", "slab": "W₆₀H₄, over 85 Å². The slab was cut from the bulk crystal, with 5 atomic layers. The lowest 2 are held at the bulk's places. The modified layer is the lowest, in r²SCAN+rVV10 in our DFT code, of those that learned potentials proposed after 7,551 trial structures. A plasma leaves a layer that is less ordered, and often thicker. Its lattice is r²SCAN+rVV10's, from our DFT code. Its free atoms were relaxed in r²SCAN in VASP, to a largest force of 0.03 eV/Å.", "threshold_in_r²SCAN": {"eV": 11.1, "between_eV": [10.81, 11.4], "found": "as the middle of those two kicks, to within 2.7%", "the_W_leaves_just_above_it_as": "W"}, "the_kicked_atoms": {"about": "In r²SCAN, before the kick. Bonds are judged by distance, up to 1.25 times the covalent radii's sum, but none is counted between a compound's cations, and only one for an H on a non-metal. Bader's charges scatter by about 0.1 e between like atoms.", "kicked_mass_Da": 184.8, "depth_of_the_W_under_the_highest_atom_Å": 1.11, "bonds_to_the_rest_Å": {"W–W": [2.7, 2.7, 2.7, 2.71, 2.76, 2.81, 3.12, 3.14, 3.14, 3.17], "W–H": [2.01], "H–W": [2.01, 2.07]}, "bonds_within_the_group_Å": {"W–H": [1.91]}, "in_the_way": "Going straight, a kicked W would pass 1.68 Å from H 63. They're 2.01 Å apart at rest, and their covalent radii sum to 1.93. So it probably has to squeeze past, and the threshold may not be a measure of its bonds alone.", "Bader_charges_e": {"the_kicked_W": 0.22, "the_whole_group": -0.22, "mean_of_the_atoms_that_hold_it": {"H": -0.43, "W": 0.08}}}, "frozen_removal_energy": {"about": "The energy to take the kicked atoms far away with every atom frozen, theirs and the slab's, as single points on the r²SCAN structure. The slab and the free atoms are each neutral, and each the lowest that a few starting spins led to. The other methods start from r²SCAN's electronic states, and only rVV10 has long-range dispersion. Nothing relaxes, so it's more than a desorption energy.", "eV": {"r²SCAN": 10.76, "r²SCAN+rVV10": 11.19, "PBEsol": 11.93, "RPBE": 9.75}, "the_methods": "agree that it costs energy", "spread_eV": 2.17, "spread_%_of_r²SCAN's": 20.2, "moments_in_r²SCAN_μB": {"free WH": 5, "the slab that is left": 0.0}}, "trials_in_r²SCAN": [{"kick_eV": 10.81, "outcome": "the W turned back", "kicked_atoms_that_the_W_left_behind": ["H"], "after_fs": 521, "steps_calculated": 255, "highest_rise_of_the_group's_centre_Å": 4.23, "gained_by_changes_of_spin_state_eV": 0.01, "drift_of_the_total_energy_%_of_the_kick": 0.1}, {"kick_eV": 11.4, "outcome": "W leaves", "kicked_atoms_that_the_W_left_behind": ["H"], "after_fs": 297, "steps_calculated": 143, "highest_rise_of_the_group's_centre_Å": 4.65, "kinetic_energy_along_the_normal_eV": 0.49, "binding_that_remains_eV": 0.19, "spare_eV": 0.28, "gained_by_changes_of_spin_state_eV": 0.02, "drift_of_the_total_energy_%_of_the_kick": 0.2}, {"kick_eV": 15.36, "outcome": "W leaves", "kicked_atoms_that_the_W_left_behind": ["H"], "after_fs": 171, "steps_calculated": 86, "highest_rise_of_the_group's_centre_Å": 4.82, "kinetic_energy_along_the_normal_eV": 4.58, "binding_that_remains_eV": 0.18, "spare_eV": 4.4, "gained_by_changes_of_spin_state_eV": 0.02, "drift_of_the_total_energy_%_of_the_kick": 0.0}], "the_slowest_flight_that_left": {"about": "In r²SCAN, after the kick of 11.4 eV. The rise, the kinetic energy and the pull are along the normal, for the centre of mass of the kicked atoms with any ligands that hung on them, less any that have broken away. Their moment is that within the PAW spheres, which hold only part of it.", "columns": ["fs", "rise_Å", "kinetic_energy_eV", "the_cell's_potential_energy_eV", "pull_back_eV_per_Å", "moment_μB"], "rows": [[16.19, 0.55, 10.0, 1.3, 3.83, 0.0], [31.59, 1.02, 8.34, 2.88, 3.02, 1.35], [48.84, 1.5, 6.7, 4.45, 3.75, 2.01], [70.84, 2.04, 4.71, 6.4, 3.59, 2.74], [95.04, 2.52, 3.09, 7.92, 2.68, 3.78], [125.43, 3.01, 1.94, 9.13, 1.87, 4.13], [164.76, 3.5, 1.15, 9.95, 0.77, 4.36], [217.18, 4.01, 0.69, 10.1, 0.37, 4.49], [277.25, 4.51, 0.52, 10.21, 0.25, 4.53]], "hardest_pull_eV_per_Å": 3.88, "at_a_rise_of_Å": 0.69, "as_W_comes_clear": {"angle_from_the_normal_deg": 29, "kinetic_energy_of_its_sideways_motion_eV": 0.15, "kinetic_energy_of_the_slab_eV": 0.47, "largest_move_of_an_atom_of_the_slab_Å": 0.36}}, "tests_of_the_method": {"The frozen removal energy in r²SCAN on a shifted 4×4 mesh": {"eV": 10.81, "difference_eV": 0.05, "difference_%": 0.5}}, "structure": {"about": "In Å, with atoms counted from 0.", "cell": [[10.485, 0.0, 0.0], [-3.813, 8.088, 0.0], [0.0, 0.0, 24.0]], "symbols": ["W", "W", "W", "W", "W", "W", "W", "W", "W", "W", "W", "W", "W", "W", "W", "W", "W", "W", "W", "W", "W", "W", "W", "W", "W", "W", "W", "W", "W", "W", "W", "W", "W", "W", "W", "W", "W", "W", "W", "W", "W", "W", "W", "W", "W", "W", "W", "W", "W", "W", "W", "W", "W", "W", "W", "W", "W", "W", "W", "W", "H", "H", "H", "H"], "positions": [[-0.477, 4.718, 2.0], [0.0, 7.414, 2.0], [1.43, 0.674, 2.0], [1.906, 3.37, 2.0], [2.383, 6.066, 2.0], [4.289, 2.022, 2.0], [4.766, 4.718, 2.0], [5.242, 7.414, 2.0], [6.672, 0.674, 2.0], [7.149, 3.37, 2.0], [-2.86, 6.066, 2.0], [-0.953, 2.022, 2.0], [0.953, 5.392, 4.235], [5.242, 0.0, 4.235], [2.86, 1.348, 4.235], [3.336, 4.044, 4.235], [3.813, 6.74, 4.235], [5.719, 2.696, 4.235], [6.196, 5.392, 4.235], [0.0, 0.0, 4.235], [8.102, 1.348, 4.235], [-1.906, 4.044, 4.235], [-1.43, 6.74, 4.235], [0.477, 2.696, 4.235], [2.382, 6.064, 6.466], [6.675, 0.674, 6.469], [4.29, 2.022, 6.463], [4.768, 4.72, 6.466], [5.242, 7.413, 6.469], [7.15, 3.37, 6.468], [-2.857, 6.064, 6.47], [1.43, 0.672, 6.471], [-0.951, 2.022, 6.469], [-0.477, 4.716, 6.465], [0.0, 7.415, 6.467], [1.91, 3.368, 6.469], [3.814, 6.728, 8.704], [8.113, 1.339, 8.702], [5.711, 2.695, 8.704], [6.194, 5.392, 8.706], [-0.005, -0.002, 8.709], [-1.905, 4.036, 8.703], [-1.419, 6.728, 8.699], [2.863, 1.337, 8.708], [0.479, 2.699, 8.703], [0.947, 5.39, 8.703], [5.246, 0.0, 8.699], [3.344, 4.035, 8.696], [5.236, 7.422, 10.897], [-0.957, 1.998, 10.89], [7.157, 3.337, 10.835], [-2.812, 6.019, 10.858], [1.453, 0.633, 10.842], [-0.48, 4.718, 10.868], [0.0, 7.384, 10.873], [4.278, 2.04, 10.857], [1.939, 3.368, 10.856], [2.409, 6.049, 10.833], [6.697, 0.658, 10.86], [4.779, 4.702, 10.879], [4.008, -4.803, 11.938], [-4.574, 5.972, 11.945], [4.931, 0.581, 11.925], [-0.331, 0.595, 12.002]], "held_atoms": [0, 1, 2, 3, 4, 5, 6, 7, 8, 9, 10, 11, 12, 13, 14, 15, 16, 17, 18, 19, 20, 21, 22, 23], "kicked_atoms": [48, 61], "direction_of_the_kick": [0, 0, 1], "moves_of_over_0.2_Å_by_the_end_of_the_trial_at_11.4_eV": {"W 48": [-0.5, 0.61, 4.65], "H 61": [0.0, -0.35, -0.06], "H 63": [0.17, -0.16, -0.15]}}, "run_times": ["r²SCAN relaxation in VASP (64 atoms): 1,087 s on 32 vCPUs (AMD EPYC).", "single point in VASP (r²SCAN), 6 runs (62 to 64 atoms): 217 to 880 s each on 32 vCPUs (AMD EPYC, Intel Xeon).", "single points of a free atom or molecule in VASP, in several spin states (r²SCAN), 2 runs (1 to 2 atoms): 213 to 588 s each on 16 vCPUs (AMD EPYC).", "a leg of a r²SCAN trajectory in VASP, 13 runs (64 atoms): 1,626 to 5,801 s each on 32 vCPUs (AMD EPYC, Intel Xeon).", "single points in VASP (r²SCAN, r²SCAN+rVV10, PBEsol, RPBE), 2 runs (62 to 64 atoms): 288 to 328 s each on 32 vCPUs (AMD EPYC).", "single points of a free atom or molecule in VASP, in several spin states (r²SCAN, r²SCAN+rVV10, PBEsol, RPBE) (2 atoms): 217 s on 16 vCPUs (AMD EPYC).", "r²SCAN single point in VASP, with Bader's charges by critic2 (64 atoms): 237 s on 32 vCPUs (Intel Xeon)."]}